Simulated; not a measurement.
{"formula": "Sc3AgAl3Si2", "space_group": "P-62m", "property": "surface energy and work function", "of": {"face": "(1 1 -2 0)", "terminations": ["Sc, with AgSi2 at 0.53 Å beneath it as cut", "2 Sc, with Al at 0.26 Å beneath it as cut"]}, "method": {"name": "r²SCAN on a slab", "program": "dft", "known_error": "In our r²SCAN tests, work functions were 0.2 eV too low on average and up to 0.7 (37 faces of 16 crystals), and five elements' mean surface energies within 21% of measurement; compounds' are untested."}, "notes": ["The surface stress is rough: in our test on one face of a metal, it went from 0.8 to 1.9 N/m with the mesh and the thickness.", "The cut breaks 17.0 Sc–Al (3.19 Å), 8.5 Sc–Sc (3.46 Å), 8.5 Sc–Si (2.85 Å), 6.4 Sc–Ag (2.81 Å), 4.2 Ag–Al (2.63 Å), 4.2 Al–Al (2.89 Å) and 4.2 Al–Si (2.55 Å) bonds per nm², for the two new faces together.", "The slab's two sides differ, so its energy and stress are their means, and any pair of numbers is in the order of the terminations.", "The slab is bare and stoichiometric. A learned potential (PET-OMat) chose its cut and starting positions, from which r²SCAN relaxed it, with its middle held. A reconstruction may have been missed, and no other thickness was tried."], "structure": {"cell": {"a": 6.679, "c": 4.073}, "sites": [["Sc", "3f", 0.4212, 0, 0], ["Ag", "1a", 0, 0, 0], ["Al", "3g", 0.7506, 0, 0.5], ["Si", "2d", "1/3", "2/3", 0.5]], "relaxed_in": "r²SCAN", "starting_structure": "a guess, made by putting other elements into another crystal's structure, and relaxing or resizing it with learned potentials", "slab": {"atoms": 36, "thickness_A": 13.4, "surface_cell": {"a": 4.07, "b": 11.57, "gamma": 90.0}}}, "values": {"mean_surface_energy_J_per_m2": 1.27, "work_function_eV": [3.71, 3.47], "mean_tensile_surface_stress_averaged_over_directions_N_per_m": 1.6, "outer_atoms_move_out_from_slab_middle_A": [{"Sc": -0.08}, {"Sc": -0.17}]}, "ground_state": {"method": "r²SCAN", "program": "dft", "energy_above_hull_meV_per_atom": 13, "magnetic_order": "none"}, "notes_on_the_results": {"notes": ["Another cut of this face gives 1.39 J/m², as the mean of its two sides."]}, "run_times": {"this_property": ["The learned potential PET-OMat, first guess at the structure, which DFT may not use (9 atoms): 6 s on 4 vCPUs (AMD EPYC).", "The learned potential PET-OMat, screening and relaxations of candidate slabs, 3 runs (at most 112 atoms): from 53 s (1 face) to 2.4 min (11 faces) on 16 vCPUs, summing to 4.5 min.", "r²SCAN relaxation in a fixed cell, 6 runs (cell with vacuum): from 51 s (27 atoms, 54 k-points, 4 steps) to 2.0 min (54 atoms, 27 k-points, 5 steps) on 16 vCPUs (Intel Xeon), summing to 7.1 min.", "r²SCAN single point, 7 runs: from 38 s (36 atoms, 49 k-points, cell with vacuum) to 2.2 min (54 atoms, 70 k-points, cell with vacuum) on 16 vCPUs (Intel Xeon), summing to 8.1 min.", "r²SCAN single point, 3 runs (9 atoms): from 53 s (1,400 k-points) to 2.1 min (1,512 k-points) on 4 vCPUs (Intel Xeon), summing to 4.9 min.", "Together these used 5.6 vCPU-hours.", "These runs were for 6 cuts of its faces together."]}}